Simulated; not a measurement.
{"material": "amorphous Al₅₆Lu₃₃Ti₁₁ oxide", "nominal_atomic_percent": {"Al": 21.92, "Lu": 12.92, "O": 60.86, "Ti": 4.31}, "how_its_cells_were_made": "The learned potential PET-MAD-S 1.6 cooled 6 melts of about 100 atoms (starting temperature 3300 to 4200 K) at 72 to 93 K/ps, with its pressure corrected to DFT's, to 45% of their starting temperature, and then to 300 K in a few ps. VASP, in r²SCAN+rVV10 without spin, then relaxed each glass's atoms and volume at 0 K. Springs kept the hot anions from pairing. So fast a quench leaves more disorder than a real glass has, and the composition may really crystallise or unmix.", "cell": "Number 4 of 6. One cell's values scatter about the glass's.", "atoms_in_the_cell": {"Al": 23, "Lu": 13, "O": 62, "Ti": 4}, "structure": {"method": "A learned potential's quench, last relaxed in r²SCAN+rVV10 by our DFT code.", "cubic_cell_side_angstrom": 10.731, "positions_angstrom": {"Al": [[7.84, 0.84, 6.32], [5.31, 4.35, 5.11], [1.23, 5.48, 8.23], [6.69, 7.59, 9.41], [2.08, 2.53, 7.57], [2.96, 3.69, 2.99], [7.63, 3.68, 6.47], [10.37, 5.32, 10.67], [3.96, 0.69, 2.91], [4.19, 6.17, 8.02], [8.65, 2.75, 0.2], [8.93, 5.67, 7.98], [4.78, 3.5, 7.56], [1.33, 1.39, 4.52], [10.39, 6.76, 5.45], [4.41, 8.5, 5.82], [5.66, 10.32, 8.61], [10.63, 0.31, 1.07], [10.57, 4.02, 3.28], [9.78, 2.35, 8.16], [8.13, 5.17, 3.68], [7.51, 7.71, 1.73], [6.23, 1.1, 0.82]], "Lu": [[8.49, 10.38, 9.33], [1.24, 2.81, 0.25], [7.99, 8.45, 6.46], [6.51, 4.51, 9.99], [0.28, 10.06, 6.69], [4.93, 6.57, 2.53], [2.56, 5.81, 5.45], [4.28, 0.81, 6.16], [8.65, 1.67, 3.48], [0.23, 8.25, 9.68], [3.3, 5.42, 0.02], [6.61, 9.77, 3.61], [0.94, 6.5, 2.38]], "O": [[2.91, 6.55, 1.76], [7.69, 7.96, 0.04], [0.01, 2.41, 4.03], [10.06, 9.93, 10.63], [2.77, 1.91, 3.52], [10.05, 2.0, 0.97], [6.38, 0.58, 7.24], [10.6, 6.92, 0.6], [4.32, 4.63, 3.71], [1.29, 7.29, 4.46], [8.2, 10.42, 5.03], [4.94, 7.38, 9.12], [5.11, 0.47, 4.17], [7.04, 4.74, 5.08], [8.54, 8.57, 2.9], [2.28, 8.73, 10.54], [1.84, 1.41, 6.21], [10.33, 6.14, 8.91], [7.24, 6.19, 2.63], [0.79, 6.19, 6.63], [0.74, 8.7, 2.55], [2.53, 6.58, 8.92], [8.87, 4.41, 10.42], [2.16, 4.25, 7.23], [6.12, 8.51, 5.4], [3.8, 7.54, 4.29], [9.95, 0.15, 2.66], [3.18, 9.74, 5.25], [1.21, 4.63, 9.9], [7.2, 0.67, 2.23], [6.53, 0.2, 10.07], [2.94, 3.61, 1.25], [4.44, 9.65, 7.4], [7.91, 2.32, 5.45], [8.83, 6.48, 6.42], [0.23, 4.48, 1.56], [6.94, 9.0, 8.35], [8.75, 3.7, 2.96], [9.43, 0.88, 7.19], [0.86, 10.38, 4.54], [4.93, 2.83, 5.82], [4.48, 4.63, 8.98], [9.88, 5.67, 4.04], [3.53, 7.42, 6.9], [4.52, 0.88, 1.26], [5.33, 5.59, 0.65], [0.73, 2.26, 8.69], [1.63, 9.21, 8.07], [8.78, 1.81, 9.45], [3.74, 2.1, 8.0], [9.16, 3.92, 7.43], [5.91, 8.41, 2.14], [6.54, 3.57, 7.84], [1.63, 0.63, 0.66], [4.11, 10.09, 9.69], [9.97, 8.53, 5.37], [1.61, 4.57, 3.76], [7.39, 6.13, 8.72], [3.14, 9.86, 2.48], [9.61, 9.02, 8.02], [6.9, 2.72, 0.48], [4.62, 5.21, 6.51]], "Ti": [[2.36, 8.82, 3.91], [3.25, 8.63, 8.66], [3.06, 10.17, 0.53], [10.1, 9.31, 3.55]]}}, "density": {"method": "The volume that VASP's r²SCAN+rVV10 gave after the learned potential's quench.", "known_error": "It was 4% from the measured density (root mean square) in 45 oxide glasses and dense films.", "g_per_cm3": 5.48}, "thermal_conductivity": {"method": "Calculated by the harmonic theory of Allen and Feldman, in r²SCAN+rVV10 without spin, by our plane-wave PAW DFT code. That relaxed the cell's atoms again at its volume, to 0.003 eV/Å, and found its force constants by perturbation theory, at 500 eV and Γ. They were interpolated to 4×4×4 wavevectors, with the long-ranged forces of the Born charges. A mode's diffusivity sums its couplings to the others by the heat flux, and we gave that sum's delta function a Gaussian's standard deviation of 1.3 meV, which is four spacings of the lower half of the modes. The modes have Bose–Einstein statistics, and the structure is frozen at every temperature. Anharmonicity, the long free paths of sound waves, any electrons' heat and a film's interfaces are left out.", "known_error": "It usually reads low, and it failed its check on films. For about 55 bulk oxide glasses at room temperature, it gave a median 0.8 of the measured value, and 0.65 to 1.1 for eight in ten. About a quarter of those were measured as diffusivities, which we multiplied by our own heat capacities. For 19 oxide and nitride films the median was 0.8 too, but that range was 0.5 to 1.6, and it predicted the changes between one laboratory's films no better than assuming none. In–Zn and In–Ga–Zn oxides read 0.45 to 0.75, and no oxide of Hf or Zr could be checked. Other temperatures are nearly unchecked, and the cold values can be much lower still, as Si₃N₄'s was at 100 K.", "at_300_k_w_per_m_k": 0.868, "along_x_y_and_z_at_300_k_w_per_m_k": [0.91, 0.8, 0.895], "by_temperature_w_per_m_k": {"100 K": 0.348, "150 K": 0.531, "200 K": 0.677, "250 K": 0.787, "300 K": 0.868, "400 K": 0.973, "500 K": 1.03, "600 K": 1.07}}, "dielectric_response": {"method": "Perturbation theory in r²SCAN+rVV10 by our DFT code, on a shifted 2×2×2 mesh, with the ions' part from the harmonic modes at Γ. One soft mode can dominate that part in a cell.", "known_error": "These weren't themselves checked against measurements. In 356 oxide cells both constants were a median 2% above those of a method in VASP, whose static constant erred by about 25% against measured oxides. That one was 1.6 to 1.8 times too high for five of nine films with much La or Zr, and only 0.4 to 0.6 of the four highest measured constants, those of Nb₂O₅, SrTa₂O₆, LaLuO₃ and a bismuth borate.", "electronic_dielectric_constant": 3.4, "static_dielectric_constant": 11.6, "mean_born_charges_e": {"Al": 2.78, "Lu": 3.58, "O": -2.06, "Ti": 4.26}}, "run_times": ["r²SCAN+rVV10 relaxation, perturbation theory with a field and Allen–Feldman sums in our DFT code (102 atoms): 563 s on 16 vCPUs (AMD EPYC)."]}